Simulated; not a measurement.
{"formula": "Ba2ErCu4O8", "space_group": "Cmmm", "property": "relaxed structure and formation energy", "method": {"name": "r²SCAN", "program": "our DFT code", "known_error": "On compounds of trivalent lanthanides with 4f in the core in our tests, it missed measured volumes by 1.5% and five formation enthalpies by 0.1 eV per atom on average. Its competing phases and elements may have used any of our builds. Put on one zero, their energies agreed within 0.13 meV per atom in nine of ten, but about one magnetic run in fifty ended in another state."}, "notes": ["A learned potential took the relaxation's first steps, and DFT finished it. No distortion of lower symmetry was looked for, except any that an order of spins or orbitals brings, so the crystal may be unstable against one.", "The hull is built from a list of measured and predicted phases of these elements, in the same method. Most of those were relaxed by a learned potential and then loosely by DFT, which in a few left the potential's cell as it was.", "The states at the Fermi level are averaged over about 0.1 eV.", "A label such as Cu1 counts that element's sites, in the structure's order.", "The formation energy is relative to bcc Ba, hcp Er (taken without spin, though weak 5d moments would lower that metal by about 20 meV per atom in r²SCAN with 4f frozen), fcc Cu and O₂ molecules.", "Our list of phases has no other structure of this formula, so none was compared.", "Er is calculated as trivalent, with its 4f electrons held in the core, so their moment and levels are left out. Its PAW file is pslibrary's, regenerated with an added f projector that was set by agreement with VASP.", "Holding 4f in the core leaves false steps in formation energy from one lanthanide to the next. In our tests against measurement, and relative to La₂O₃, the sesquioxides in plain r²SCAN are bound too weakly by 0.4 eV for each Pr, 0.25 for Nd and 0.1 for Sm, and too strongly by up to 0.1 for Tb to Er and 0.2 for Tm. Gd's and Lu's, with 4f in the valence, are 0.15 and 0.2 too weak on that scale. The steps are smaller in alloys. The energy above the hull mostly cancels these steps. A frozen 4f shell overstates the lanthanides' contraction.", "Without a U, r²SCAN can turn an insulating oxide or halide with moments into a metal.", "r²SCAN can give a metal moments that are too large, or that the real one lacks, and can choose the wrong order."], "structure": {"cell": {"a": 3.845, "b": 27.068, "c": 3.841}, "sites": [["Ba", "4i", 0, 0.1348, 0], ["Er", "2a", 0, 0, 0], ["Cu", "4j", 0, 0.2873, 0.5], ["Cu", "4j", 0, 0.44, 0.5], ["O", "4i", 0, 0.4483, 0], ["O", "4j", 0, 0.0515, 0.5], ["O", "4j", 0, 0.2181, 0.5], ["O", "4j", 0, 0.3545, 0.5]], "relaxed_in": "r²SCAN", "before_relaxation": {"source": "a calculated one from the Materials Project", "space_group": "Cmmm", "cell": {"a": 3.891, "b": 27.464, "c": 3.873}, "sites": [["Ba", "4i", 0, 0.1354, 0], ["Er", "2a", 0, 0, 0], ["Cu", "4j", 0, 0.2874, 0.5], ["Cu", "4j", 0, 0.4394, 0.5], ["O", "4i", 0, 0.4488, 0], ["O", "4j", 0, 0.0511, 0.5], ["O", "4j", 0, 0.2185, 0.5], ["O", "4j", 0, 0.3548, 0.5]]}}, "values": {"formation_energy_eV_per_atom": -1.912, "energy_above_hull_meV_per_atom": 0, "band_gap_eV": 0.0, "states_at_fermi_level_per_eV_per_atom": 0.15, "unenhanced_sommerfeld_coefficient_mJ_per_K2_per_mol_of_atoms": 0.35, "density_g_per_cm3": 6.85, "volume_Å3_per_atom": 13.33, "magnetic_order_without_4f_moments": "antiferromagnetic", "kind_of_order_is_decided_in_this_method": true, "net_moment_without_4f_moments_μB_per_formula_unit": 0.0, "dimensions_of_bonding": 3, "is_polar": false, "nearest_neighbours_Å": {"Cu–O": 1.82, "Er–O": 2.37, "Ba–O": 2.73}, "neighbours": {"Ba": "10 O (4 at 2.73 and 6 at 2.96 Å)", "Er": "8 O (4 at 2.37 and 4 at 2.38 Å) [ErO₈ cube]", "Cu1": "4 O (1 at 1.82, 1 at 1.87 and 2 at 1.93 Å) [CuO₄ square, angles 86 to 94°]", "Cu2": "5 O (2 at 1.93, 2 at 1.94 and 1 at 2.31 Å) [CuO₅ square pyramid]", "O1 and O2": "2 Cu at 1.93 to 1.94 Å (166 to 167° apart), 2 Er at 2.37 to 2.38 Å and 2 Ba at 2.96 Å", "O3": "3 Cu (1 at 1.87 and 2 at 1.93 Å) and 2 Ba at 2.96 Å", "O4": "2 Cu at 1.82 and 2.31 Å (180° apart) and 4 Ba at 2.73 Å"}, "shortest_distances_of_other_pairs_Å": {"Cu–Cu": 2.79, "Er–Cu": 3.17, "Ba–Cu": 3.39, "Ba–Er": 3.65, "Ba–Ba": 3.84, "Er–Er": 3.84}, "lowest_mixture_of_other_formulas": [{"formula": "Ba2Cu3O6", "space_group": "P2/m", "share_of_atoms": 0.293, "formation_energy_eV_per_atom": -1.609, "structure_is_from": "Alexandria"}, {"formula": "CuO", "space_group": "C2/c", "share_of_atoms": 0.24, "formation_energy_eV_per_atom": -0.771, "structure_is_from": "the Materials Project"}, {"formula": "BaEr2CuO5", "space_group": "Pnma", "share_of_atoms": 0.24, "formation_energy_eV_per_atom": -3.049, "structure_is_from": "the Materials Project"}, {"formula": "Ba4ErCu3O9", "space_group": "Pm-3n", "share_of_atoms": 0.227, "formation_energy_eV_per_atom": -2.293, "structure_is_from": "OQMD"}], "energy_above_that_mixture_meV_per_atom": -3}, "notes_on_the_results": {"notes": ["Through its 10 O, Ba shares faces with 4 Ba, 1 Er and 4 Cu, edges with 4 Cu, and corners with 4 Ba, 4 Er and 2 Cu. Through its 8 O, Er shares faces with 2 Ba, edges with 4 Er and 8 Cu, and corners with 8 Ba. Through its 4 O, Cu1 shares edges with 4 Ba and 2 Cu, and corners with 2 Ba and 3 Cu (Cu–O–Cu 171 to 180°). Through its 5 O, Cu2 shares faces with 4 Ba, edges with 4 Er, and corners with 5 Cu (Cu–O–Cu 166 to 180°).", "The relaxed crystal is itself among the listed phases, one from the Materials Project, and the Materials Project or the COD lists a sample in its space group."]}, "run_times": {"relaxation_and_ground_state": ["Our DFT code, r²SCAN single point, 8 runs (15 atoms): from 17 s (140 k-points, light settings) to 59 s (140 k-points, spin-polarised, light settings) on 4 vCPUs (AMD EPYC), summing to 4.9 min.", "Our DFT code, r²SCAN single point, 14 runs (spin-polarised): from 11 s (15 atoms, 196 k-points, light settings) to 68 s (30 atoms, 242 k-points) on 16 vCPUs (AMD EPYC), summing to 7.7 min.", "Our DFT code, r²SCAN relaxation, 3 runs (spin-polarised): from 20 s (15 atoms, 196 k-points, 5 steps) to 1.8 min (30 atoms, 242 k-points, 4 steps) on 16 vCPUs (AMD EPYC), summing to 2.5 min.", "Our DFT code, r²SCAN single point with band energies (30 atoms, 242 k-points, bands at 164 k-points, spin-polarised): 2.4 min on 16 vCPUs (AMD EPYC).", "Together these used 3.7 vCPU-hours."]}}